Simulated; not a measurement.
{"step": "Cu(acac)* → Cu* + acac*", "abbreviations": {"acac": "acetylacetonate, C5H7O2"}, "face": "Cu(111)", "about": "Part of a network of reactions for the thermal atomic layer deposition of Cu on itself. The slab was cut from the crystal at rev-vdW-DF2's lattice (a = 3.608 Å), and is 6.2 Å thick, with its lowest 50% of atoms held. In rev-vdW-DF2's tests of this slab with Cl, CO and an adatom, a finer k-mesh than the energies' moved an energy of adsorption by up to 0.02 eV (1.4%), a wider cell (where the site was the same) by 0.03 eV (2.2%), and more held layers by 0.04 eV (3.0%), where the percentages are of those energies' mean size.", "method": "Plane-wave PAW DFT in our DFT code. rev-vdW-DF2 made the structures and vibrations, from starts that learned potentials proposed, and r²SCAN+rVV10, optB88-vdW and RPBE are single points on those structures. optB88-vdW is close kin to rev-vdW-DF2, so their agreement shows little, and RPBE has no dispersion, so it binds large fragments too weakly. A star marks what is adsorbed. Each fragment is alone in its cell on a clean face, where a film that grows is crowded and rough. Energies are electronic, with no zero-point energy unless they say so. The slab is Cu64, with its lowest 32 atoms held, in a cell of 0.90 nm² by 25 Å, with a dipole correction. Its k-mesh is 2×2 shifted for structures and 4×4 shifted for energies, which are extrapolated from a Gaussian smearing of 0.2 eV. Each energy had a search for lower electronic states. rev-vdW-DF2's also tested for a magnet, and the other methods have spin only where it found one. Wavenumbers are with the slab held still, so by the reduced mass the stretch of a bond to one of its atoms is too low, by up to about half where that atom is much the lighter. Reactants and products are each at their lowest found, and apart, from runs that aren't among those timed here. Atoms count as bonded within 1.22 times the sum of their covalent radii plus 0.1 Å, and hollows of different stacking aren't told apart.", "search": "The learned potential PET-MAD began 32 scans, and refined the lowest, which it also tried at 24 other places. Another learned potential climbed from 32 copies of the lowest tops. DFT tried 4 of the lowest paths, and a lower one may exist. Moves between sites and conformers are taken to be faster than the step. One calculator jumped between all these structures, which is the likely cause of any warning on its trajectory's energy.", "known_errors": ["Against 15 barriers of small molecules on Ru, Rh, Ir and NiAl, derived from measurements (three are those of functionals that match molecular beams, one of them RPBE), the mean absolute error was 0.41 eV (46% of the mean size) in rev-vdW-DF2, 0.50 (55%) in r²SCAN+rVV10, 0.35 (39%) in optB88-vdW and 0.16 (18%) in RPBE. On average rev-vdW-DF2 put the 7 from the gas 0.56 eV (77%) too low, the 5 splittings on the surface 0.29 eV (31%) too low and the 3 recombinations 0.28 eV (22%) too high. In rev-vdW-DF2, 29 differences between them of over 0.2 eV (0.87 on average) were 58% off, and 86% had the right sign. So rev-vdW-DF2 missed our pass mark (0.2 eV and 25%, with differences under 50% off and 85% right in sign). RPBE met it. Trends between faces are barely tested. No measured case had a halogen, a precursor or a large ligand, or was on Mo or a silicide.", "In all 26 whole reactions that were checked against tabulated enthalpies (of metal halides, carbonyls and RuO₄), all four methods put the way from the gaseous precursor to the film too far uphill, by a mean 1.6 to 1.9 eV a molecule (47% to 57% of the mean size). Their spread doesn't show this error, and how it's shared among the steps is unknown.", "A random 162 steps were searched again on PET-MAD alone, about three times as hard and from another seed. In rev-vdW-DF2 its top was over 0.1 eV lower (about 14% of a typical barrier) in 24, and that much higher in 11. Only 10 of the lower ones were converged saddles that lead to the products, and those were at most 0.5 eV lower.", "As a test of the program alone, VASP made r²SCAN+rVV10 single points on the same structures for 1099 steps of smaller fragments without spin. Its barriers differed from our DFT code's by a mean 0.004 eV (0.6% of their mean size), and by at most 0.03."], "outcome": "The top is a saddle that was converged on DFT's forces, with a negative curvature along its mode. DFT relaxations from its two sides gave the structures before and after it. Those could stop at 0.05 eV/Å, so either may be a shelf and no true minimum.", "top_above_the_reactants_eV": {"rev-vdW-DF2": 0.67, "r²SCAN+rVV10": 0.65, "optB88-vdW": 0.62, "RPBE": 1.08, "range": "0.46 eV, 61% of their mean size (0.05 eV without RPBE)"}, "reaction_energy_eV": {"rev-vdW-DF2": 0.57, "r²SCAN+rVV10": 0.52, "optB88-vdW": 0.53, "RPBE": 0.96, "range": "0.44 eV, 68% of their mean size (0.05 eV without RPBE)", "signs": "agree"}, "rates": {"about": "By transition-state theory, at kT/h over the highest in free energy of the top and the two sides, with no tunnelling, diffusion or count of equivalent paths. Where two fragments meet, a constant is per site, and is to be multiplied by both coverages. The adsorbate's atoms vibrate harmonically on a rigid slab, with imaginary modes and those under 50 cm⁻¹ raised to that, which understates the entropy of what is loosely bound.", "°C": [200, 300, 400], "forward": {"rev-vdW-DF2_zero_point_change_to_the_top_eV": -0.04, "rev-vdW-DF2_prefactor_over_the_top_at_300_°C_per_s": "2.9e+12", "log10_rate_constant_per_s": {"rev-vdW-DF2": [5.7, 6.9, 7.8], "r²SCAN+rVV10": [5.9, 7.1, 7.9], "optB88-vdW": [6.3, 7.4, 8.2], "RPBE": [1.3, 3.3, 4.7], "range": [5.0, 4.1, 3.5], "range_without_RPBE": [0.6, 0.5, 0.4]}}, "backward": {"rev-vdW-DF2_zero_point_change_to_the_top_eV": -0.02, "rev-vdW-DF2_prefactor_over_the_top_at_300_°C_per_s": "2.3e+12", "log10_rate_constant_per_s": {"rev-vdW-DF2": [11.4, 11.6, 11.7], "r²SCAN+rVV10": [11.1, 11.4, 11.5], "optB88-vdW": [11.6, 11.8, 11.9], "RPBE": [11.2, 11.4, 11.5], "range": [0.5, 0.4, 0.4], "range_without_RPBE": [0.5, 0.4, 0.4]}}}, "in_rev-vdW-DF2": {"apart": {"Cu(acac)*": "Cu to 3 Cu; O to 1 Cu", "Cu*": "Cu to 3 Cu", "acac*": "O to 2 Cu (×2)"}, "along_the_path": {"before": {"eV_against_the_top_on_the_structures_mesh": -0.4, "parting_Cu1–O7_Å": 1.89, "bonded": "Cu to 3 Cu; O to 2 Cu"}, "top": {"eV_against_the_top_on_the_structures_mesh": 0.0, "parting_Cu1–O7_Å": 2.54, "bonded": "Cu to 3 Cu; O to 1 Cu; O to 2 Cu"}, "after": {"eV_against_the_top_on_the_structures_mesh": -0.06, "parting_Cu1–O7_Å": 3.43, "bonded": "Cu to 3 Cu; O to 2 Cu (×2)"}}, "at_the_top": {"bonds_to_the_slab_Å": {"Cu1–Cu(s)": [2.35, 2.39, 2.44], "O7–Cu(s)": [2.12], "O15–Cu(s)": [2.08, 2.16]}, "own_bonds_Å": {"C2–C6": 1.5, "C6–O7": 1.29, "C6–C8": 1.41, "C8–C10": 1.41, "C10–C11": 1.5, "C10–O15": 1.29}, "bader_charge_e": -0.63, "bader_charges_e": {"Cu1": 0.1, "C2": 0.0, "C6": 0.75, "O7": -1.16, "C8": -0.06, "C10": 0.73, "C11": 0.01, "O15": -1.15}, "work_function_eV": {"clean": 5.02, "with_it": 3.94}, "d_band_centre_of_the_bonded_atoms_when_clean_eV": -2.44, "largest_move_of_a_slab_atom_Å": 0.15, "wavenumbers_cm-1": "50i 35 54 61 90 96 99 118 135 142 164 180 186 228 362 403 501 528 616 637 777 913 916 994 999 1001 1009 1176 1237 1322 1336 1340 1403 1410 1420 1423 1489 1502 2907 2907 2983 2983 3040 3042 3096", "structure_Å": "Cu1 0.00 0.00 1.83; C2 -3.14 2.13 3.64; H3 -3.75 2.23 4.55; H4 -2.08 2.32 3.87; H5 -3.45 2.90 2.92; C6 -3.28 0.78 2.99; O7 -2.48 0.52 2.01; C8 -4.28 -0.11 3.44; H9 -4.83 0.18 4.33; C10 -4.65 -1.33 2.85; C11 -5.73 -2.17 3.48; H12 -5.39 -3.22 3.53; H13 -6.62 -2.15 2.82; H14 -6.01 -1.82 4.48; O15 -4.17 -1.78 1.74; Cu(s) -1.00 -0.85 -0.12; Cu(s) 1.51 -0.76 0.07; Cu(s) 0.27 1.48 -0.02; Cu(s) -2.29 1.46 0.12; Cu(s) -3.56 -0.74 0.04; Cu(s) -4.88 -2.99 0.10"}}, "run_times": ["a search for a fragment's poses with the learned potential PET-MAD (79 atoms): 973 s on 16 vCPUs (AMD EPYC).", "a search for a step's saddles with the learned potential PET-MAD (79 atoms): 1,279 s on 16 vCPUs (AMD EPYC).", "rev-vdW-DF2 search for a saddle and its ends in our DFT code, with the learned potential PET-MAD choosing the steps, 2 runs (79 atoms): 800 to 1,332 s each on 16 vCPUs (Intel Xeon).", "rev-vdW-DF2 relaxation of a slab in our DFT code (64 atoms): 33 s on 16 vCPUs (AMD EPYC).", "rev-vdW-DF2 single point on a slab in our DFT code, with a search for lower electronic states, 3 runs (64 to 79 atoms): 22 to 426 s each on 16 vCPUs (AMD EPYC).", "r²SCAN+rVV10 single point on a slab in our DFT code, with a search for lower electronic states, 2 runs (64 to 79 atoms): 210 to 249 s each on 16 vCPUs (AMD EPYC).", "optB88-vdW single point on a slab in our DFT code, with a search for lower electronic states, 2 runs (64 to 79 atoms): 73 to 286 s each on 16 vCPUs (Intel Xeon).", "RPBE single point on a slab in our DFT code, with a search for lower electronic states, 2 runs (64 to 79 atoms): 50 to 181 s each on 16 vCPUs (AMD EPYC, Intel Xeon).", "searches for saddles and their ends with a learned potential, and not DFT (79 atoms): 24 s on one shared H100.", "rev-vdW-DF2 force constants of an adsorbate by finite differences in our DFT code, 3 runs (79 atoms): 438 to 737 s each on 16 vCPUs (AMD EPYC)."]}